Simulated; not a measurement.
{"formula": "Pb2CrF6", "space_group": "P-1", "property": "magnetic ground state among collinear orders", "method": {"name": "r²SCAN+U (U = 1 eV on Cr)", "program": "dft", "known_error": "On oxides and halides with a U in our tests, it told rightly whether a magnet has a net moment or is an antiferromagnet in 158 of 184, missed measured ordered moments by 0.3 μB on average, and gave an order to 10 of 11 that really have none. Its competing phases and elements may have used any of our builds. Put on one zero, their energies agreed within 0.13 meV per atom in nine of ten, but about one magnetic run in fifty ended in another state."}, "notes": ["The moments are spins alone, and a site's is that within a sphere whose radius is about 0.4 of its atom's shortest bond.", "The values with spin–orbit coupling rest on a further run, with no atom moved and the spins started along c. All the others leave it out.", "In our tests on five chlorides and bromides, the gap in r²SCAN with a U was up to 1.5 eV too narrow. We have tested no fluoride, whose gap may be several eV too narrow.", "With spin–orbit coupling a gap in r²SCAN+U is usually too narrow, so it needn't be nearer the real one than the gap without."], "caution": "Some of these results are doubtful; see the notes after them.", "values": {"magnetic_order": "antiferromagnetic", "kind_of_order_is_decided_in_this_method": true, "net_moment_μB_per_formula_unit": 0.0, "site_moments_μB": {"Cr": [3.08, -3.08]}, "with_spin_orbit": {"sizes_of_spin_moments_μB": {"Cr": 3.08}}, "without_it_on_the_same_k_points": {"sizes_of_spin_moments_μB": {"Cr": 3.08}}, "list_of_orders": [{"order": "the ground state's order (spins opposed in all of the Cr–Cr pairs at 4.02 Å, all at 5.87 Å and all at 6.20 Å)", "energy_meV_per_magnetic_atom": -3.1}, {"order": "spins opposed in all of the Cr–Cr pairs at 4.02 Å, none at 5.87 Å and all at 6.20 Å", "energy_meV_per_magnetic_atom": -3.0}, {"order": "spins opposed in all of the Cr–Cr pairs at 4.02 Å, all at 5.87 Å and none at 6.20 Å", "energy_meV_per_magnetic_atom": -3.0}, {"order": "spins opposed in all of the Cr–Cr pairs at 4.02 Å, none at 5.87 Å and none at 6.20 Å", "energy_meV_per_magnetic_atom": -2.8}, {"order": "parallel spins", "energy_meV_per_magnetic_atom": 0}]}, "structure": {"cell": {"a": 4.022, "b": 5.876, "c": 6.197, "alpha": 116.44, "beta": 91.97, "gamma": 90.02}, "sites": [["Pb", "2i", 0.2633, 0.3339, 0.6615], ["Cr", "1a", 0, 0, 0], ["F", "2i", 0.2149, 0.3369, 0.0975], ["F", "2i", 0.2255, 0.9383, 0.2601], ["F", "2i", 0.2458, 0.7, 0.5861]], "relaxed_in": "r²SCAN+U (U = 1 eV on Cr)", "starting_structure": "a calculated one from the Alexandria database"}, "ground_state": {"method": "r²SCAN+U", "program": "dft", "energy_above_hull_meV_per_atom": 55}, "notes_on_the_results": {"notes": ["By their coarse meshes of k-points, the list's energies can be several meV off.", "Spins are opposed in all of the Cr–Cr pairs at 4.02 Å. The spins form alternating (1 1 −1) layers, 3.2 Å apart.", "This is the lowest state found from eight collinear starts. The list's distances and energies, per Cr, are from rougher runs with fewer k-points, on the structure relaxed from parallel spins. With the two compared states relaxed and with the full k-points, this state lies 3.1 meV per Cr below parallel spins. The list leaves out further states, from −0.1 up.", "The electrons with a U may settle in several states, and this is the lowest that a search found in this cell."]}}